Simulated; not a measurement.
{"material": "amorphous La₅₃Al₃₁Ti₁₆ oxide", "nominal_atomic_percent": {"Al": 12.02, "La": 20.54, "O": 61.24, "Ti": 6.2}, "how_its_cells_were_made": "The learned potential PET-MAD-S 1.6 cooled 6 melts of about 98 atoms (starting temperature 3500 to 4100 K) at 77 to 90 K/ps, with its pressure corrected to DFT's, to 45% of their starting temperature, and then to 300 K in a few ps. VASP, in r²SCAN+rVV10 without spin, then relaxed each glass's atoms and volume at 0 K. Springs kept the hot anions from pairing. So fast a quench leaves more disorder than a real glass has, and the composition may really crystallise or unmix.", "cell": "Number 6 of 6. One cell's values scatter about the glass's.", "atoms_in_the_cell": {"Al": 12, "La": 20, "O": 60, "Ti": 6}, "structure": {"method": "A learned potential's quench, last relaxed in r²SCAN+rVV10 by our DFT code.", "cubic_cell_side_angstrom": 11.259, "positions_angstrom": {"Al": [[6.77, 10.59, 6.0], [0.98, 10.3, 2.39], [9.36, 10.43, 0.69], [3.49, 8.11, 1.47], [2.89, 6.28, 10.3], [9.13, 5.27, 0.76], [10.44, 3.45, 3.76], [5.44, 8.8, 4.06], [0.43, 3.66, 1.27], [3.22, 6.85, 4.03], [3.52, 0.43, 3.35], [9.39, 6.44, 4.21]], "La": [[10.71, 5.26, 9.47], [1.14, 8.44, 8.73], [0.57, 5.01, 6.13], [5.17, 8.35, 9.26], [0.3, 7.42, 1.65], [3.55, 10.13, 6.31], [0.65, 0.94, 5.46], [8.08, 7.34, 7.0], [8.14, 2.44, 0.56], [6.09, 10.88, 1.62], [2.11, 2.39, 8.62], [8.44, 3.04, 6.97], [4.34, 5.11, 7.72], [6.57, 4.31, 3.87], [9.51, 11.14, 8.34], [7.14, 7.43, 1.76], [9.29, 9.58, 3.95], [5.65, 1.01, 9.18], [2.95, 10.77, 10.93], [4.03, 3.07, 0.75]], "O": [[7.97, 9.31, 0.48], [0.72, 3.08, 4.59], [4.96, 7.06, 4.07], [7.55, 8.79, 9.01], [0.76, 9.84, 6.52], [1.21, 4.42, 8.23], [0.58, 2.94, 10.9], [10.33, 2.87, 2.11], [2.62, 8.17, 5.09], [8.35, 9.98, 6.56], [3.94, 7.44, 11.17], [7.76, 5.01, 1.81], [5.26, 10.38, 10.65], [3.26, 9.7, 8.64], [5.52, 0.39, 6.75], [3.5, 4.65, 10.27], [7.1, 2.3, 2.71], [1.89, 11.16, 3.65], [1.95, 3.55, 2.15], [3.28, 3.69, 5.98], [1.22, 6.84, 10.54], [7.39, 0.27, 4.62], [7.89, 1.42, 8.61], [3.98, 0.71, 1.69], [5.0, 8.75, 2.02], [10.41, 1.64, 7.19], [9.9, 7.47, 8.75], [6.13, 6.46, 7.99], [4.59, 10.43, 3.99], [0.48, 8.92, 3.68], [4.34, 4.19, 3.02], [10.53, 5.18, 3.97], [0.87, 0.38, 9.57], [9.62, 4.92, 7.36], [8.92, 6.84, 0.01], [7.09, 9.02, 3.42], [9.63, 0.69, 10.95], [2.78, 1.04, 6.72], [1.06, 0.43, 1.11], [4.5, 2.74, 8.02], [8.46, 0.2, 1.97], [10.11, 0.52, 4.06], [9.0, 4.18, 10.64], [9.31, 7.37, 2.72], [3.7, 1.91, 4.3], [10.9, 5.23, 1.0], [8.94, 2.93, 4.58], [10.12, 7.63, 5.35], [3.24, 6.91, 8.67], [6.06, 3.17, 5.89], [2.12, 9.27, 1.36], [10.2, 9.57, 10.33], [2.35, 5.43, 4.53], [10.61, 9.79, 1.74], [2.59, 6.95, 2.39], [0.95, 7.17, 6.91], [3.44, 1.6, 10.29], [5.79, 9.09, 5.88], [7.85, 6.04, 4.91], [6.04, 1.99, 11.25]], "Ti": [[8.41, 1.31, 3.62], [0.16, 1.14, 11.03], [2.83, 3.72, 3.89], [4.44, 2.23, 6.16], [0.77, 8.37, 5.47], [8.91, 8.3, 10.11]]}}, "density": {"method": "The volume that VASP's r²SCAN+rVV10 gave after the learned potential's quench.", "known_error": "It was 4% from the measured density (root mean square) in 45 oxide glasses and dense films.", "g_per_cm3": 5.06}, "thermal_conductivity": {"method": "Calculated by the harmonic theory of Allen and Feldman, in r²SCAN+rVV10 without spin, by our plane-wave PAW DFT code. That relaxed the cell's atoms again at its volume, to 0.003 eV/Å, and found its force constants by perturbation theory, at 500 eV and Γ. They were interpolated to 4×4×4 wavevectors, with the long-ranged forces of the Born charges. A mode's diffusivity sums its couplings to the others by the heat flux, and we gave that sum's delta function a Gaussian's standard deviation of 1.1 meV, which is four spacings of the lower half of the modes. The modes have Bose–Einstein statistics, and the structure is frozen at every temperature. Anharmonicity, the long free paths of sound waves, any electrons' heat and a film's interfaces are left out.", "known_error": "It usually reads low, and it failed its check on films. For about 55 bulk oxide glasses at room temperature, it gave a median 0.8 of the measured value, and 0.65 to 1.1 for eight in ten. About a quarter of those were measured as diffusivities, which we multiplied by our own heat capacities. For 19 oxide and nitride films the median was 0.8 too, but that range was 0.5 to 1.6, and it predicted the changes between one laboratory's films no better than assuming none. In–Zn and In–Ga–Zn oxides read 0.45 to 0.75, and no oxide of Hf or Zr could be checked. Other temperatures are nearly unchecked, and the cold values can be much lower still, as Si₃N₄'s was at 100 K.", "cautions": ["Some of these results are doubtful; see the notes after them."], "at_300_k_w_per_m_k": 0.772, "along_x_y_and_z_at_300_k_w_per_m_k": [0.777, 0.796, 0.743], "by_temperature_w_per_m_k": {"100 K": 0.394, "150 K": 0.542, "200 K": 0.647, "250 K": 0.72, "300 K": 0.772, "400 K": 0.836, "500 K": 0.871, "600 K": 0.892}, "notes_on_the_results": {"cautions": ["In this cell, some interpolated modes away from Γ are imaginary, and are left out."]}}, "dielectric_response": {"method": "Perturbation theory in r²SCAN+rVV10 by our DFT code, on a shifted 2×2×2 mesh, with the ions' part from the harmonic modes at Γ. One soft mode can dominate that part in a cell.", "known_error": "These weren't themselves checked against measurements. In 356 oxide cells both constants were a median 2% above those of a method in VASP, whose static constant erred by about 25% against measured oxides. That one was 1.6 to 1.8 times too high for five of nine films with much La or Zr, and only 0.4 to 0.6 of the four highest measured constants, those of Nb₂O₅, SrTa₂O₆, LaLuO₃ and a bismuth borate.", "electronic_dielectric_constant": 3.87, "static_dielectric_constant": 20.2, "mean_born_charges_e": {"Al": 2.81, "La": 4.08, "O": -2.34, "Ti": 4.22}}, "run_times": ["r²SCAN+rVV10 relaxation, perturbation theory with a field and Allen–Feldman sums in our DFT code (98 atoms): 522 s on 16 vCPUs (AMD EPYC)."]}